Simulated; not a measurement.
{"formula": "C13H12FNO4", "space_group": "P-1", "property": "spin–orbit splittings at the band edges", "method": {"name": "r²SCAN with spin–orbit coupling", "program": "dft", "known_error": "In our tests on 11 semiconductors with no atom heavier than tellurium, r²SCAN's split-off energies were typically 5% under the measured ones (in Carrier and Wei, arXiv:cond-mat/0403409), while its gaps are usually too narrow, and its spin splittings have had only one test against measurement (Sakano et al., arXiv:1205.3005)."}, "notes": ["The bands, and so the gap, were made self-consistent with spin–orbit coupling, with no atom moved.", "The crystal has an inversion, which with time reversal keeps every level twofold, so no band's spins are split.", "Coordinates of k are in the reciprocal axes of the conventional cell.", "The remaining notes are on the crystal's structure and ground state.", "In a crystal of molecules, the gap in r²SCAN+rVV10 was typically 35 to 45% narrower than by G₀W₀ in our tests."], "values": {"r²SCAN_gap_without_the_coupling_eV": 2.87, "r²SCAN_gap_with_the_coupling_eV": 2.87, "valence_top_at": "near k = (0, 0.08, −0.5)", "conduction_bottom_at": "near k = (0.5, 0.13, 0)", "valence_spin_splitting_meV": 0, "valence_spin_splitting_coefficient_α_eV_Å": 0, "conduction_spin_splitting_meV": 0, "conduction_spin_splitting_coefficient_α_eV_Å": 0}, "structure": {"cell": {"a": 6.223, "b": 9.251, "c": 10.634, "alpha": 87.98, "beta": 79.11, "gamma": 72.24}, "sites": [["C", "2i", 0.0273, 0.1377, 0.1766], ["C", "2i", 0.0267, 0.6133, 0.3209], ["C", "2i", 0.0821, 0.3154, 0.5605], ["C", "2i", 0.0714, 0.9866, 0.7691], ["C", "2i", 0.0935, 0.3693, 0.7797], ["C", "2i", 0.2608, 0.6566, 0.7035], ["C", "2i", 0.2848, 0.0858, 0.1402], ["C", "2i", 0.2771, 0.7176, 0.9289], ["C", "2i", 0.3104, 0.2306, 0.546], ["C", "2i", 0.3235, 0.2837, 0.7603], ["C", "2i", 0.3847, 0.4433, 0.2077], ["C", "2i", 0.3882, 0.6454, 0.805], ["C", "2i", 0.4363, 0.2136, 0.6423], ["H", "2i", -0.0097, 0.3269, 0.482], ["H", "2i", 0.0113, 0.4207, 0.8732], ["H", "2i", 0.0082, 0.0268, 0.6813], ["H", "2i", 0.0176, 0.0809, 0.8381], ["H", "2i", 0.2584, 0.9455, 0.7459], ["H", "2i", 0.3054, 0.4476, 0.125], ["H", "2i", 0.3384, -0.0159, 0.0792], ["H", "2i", 0.3445, 0.1744, 0.0888], ["H", "2i", 0.335, 0.5216, 0.3876], ["H", "2i", 0.359, 0.0591, 0.2262], ["H", "2i", 0.417, 0.2727, 0.8381], ["H", "2i", 0.3838, 0.8521, 0.3753], ["O", "2i", 0.0348, 0.7401, 0.7305], ["O", "2i", 0.0562, 0.8069, 0.939], ["O", "2i", 0.3371, 0.5925, 0.5991], ["O", "2i", 0.3621, 0.7009, 0.0249], ["N", "2i", 0.2579, 0.5245, 0.3101], ["F", "2i", 0.4147, 0.1612, 0.4311]], "relaxed_in": "r²SCAN+rVV10", "starting_structure": "a measured one from the Crystallography Open Database"}, "ground_state": {"method": "r²SCAN+rVV10", "program": "dft", "energy_above_hull_meV_per_atom": 234, "magnetic_order": "none"}, "notes_on_the_results": {"notes": ["Without the coupling, neither edge is a threefold level that lies clear of the other bands, so no split-off energy is given."]}, "run_times": {"this_property": ["r²SCAN single point, 2 runs (62 atoms): 6 s (18 k-points) and 29 s (72 k-points) on 16 vCPUs.", "r²SCAN single point with band energies, 2 runs (62 atoms, 18 k-points): 13 s (bands at 62 k-points) and 49 s (bands at 111 k-points) on 16 vCPUs.", "r²SCAN+SOC single point with band energies (62 atoms, 18 k-points, with a search for the band edges over many further k-points): 30 s on 16 vCPUs (Intel Xeon).", "Together these used 34 vCPU-minutes."]}}